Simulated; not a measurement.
{"title": "Diffusion of La through Os, by vacancies", "series": ["Guests in Os, on the host's site", "La in elemental metals, on the host's site"], "method": "Plane-wave PAW DFT in our DFT code, in a neutral periodic cell of the ideal crystal, of fixed size, at 0 K, with no zero-point energy or spin–orbit coupling. The learned potential PET-OMat-S 1.0 proposed starting structures, and gives none of the values. r²SCAN relaxed them with quicker settings: a 3×3×2 k-mesh, a smearing of 0.2 eV, coarser grids, larger cores for a host's late metals, and plane waves that fade out around 390 eV. r²SCAN's energies are single points at those structures, on a 6×6×5 mesh (interpolated from a coarser one) with that cutoff at 570 eV and a search for lower electronic and magnetic states, and are extrapolated from a smearing of 0.1 eV to none. PBEsol, RPBE and optB86b-vdW gave single points on the coarse mesh, with spin only where r²SCAN has moments and with those structures stretched to each one's own lattice, and take r²SCAN's correction for the mesh.", "search": "The potential found 7 forms and tried 42 paths between them. r²SCAN then made 8 relaxations, screened the saddles that could matter by single points, and made 6 climbing-image elastic bands, from bent starts. No saddle's vibrations were calculated. The search allows one vacancy, within 4.9 Å of the guest, and at most one host atom on a wrong site, so it leaves out clusters of vacancies. This is diffusion through the perfect lattice, while in a real film grain boundaries are often much faster.", "definitions": "The migration barrier is the highest saddle of the lowest path found on which the guest can travel without end, over the defect's lowest form. The pair has to travel as a whole, so the vacancy must also get round the guest, or leave it and come back. A binding energy is positive where the two attract. The activation energies are the highest saddle over the lone guest on its site, with and without the cost of making the vacancy, and hold at low temperature while few guests are paired. But where a vacancy costs less than the binding energy, most guests on these sites are paired in equilibrium, so the one with equilibrium vacancies counts from the pair, and equals the migration barrier. Clusters aren't allowed for. A guest that prefers another sort of site has to pay that difference too. A removed host atom joins the host. A relaxation volume is by how much the defect would swell the crystal at a fixed shape (which the bulk modulus also assumes), and directions are on the conventional cell's three axes.", "known_errors": "Against measurements, the main method's activation energies were 7% off on average (0.23 eV, and at worst 32% too low, for Pt in Pt) for self-diffusion in 9 metals, and 6% off on average (0.22 eV, and at worst 17% too high, for Al in Zr) for 14 solutes in Ni, W, Ti and Zr. Differences between guests in one host were off by 0.28 eV, which is 74% of their mean size, and 10 of the 11 over 0.3 eV had the right sign. That misses our mark for the differences. The barrier wasn't checked apart from the other terms. In tests, a final mesh 1.6 times as dense moved 9 barriers by 0.01 eV on average (0.4% of their size, and 0.03 eV at most), and 21 vacancies' formation energies by 0.03 eV on average (1.4% of their size, and 0.13 eV at most). Cells of twice the size moved 14 barriers by 0.09 eV on average (3.0% of their size, and 0.39 eV at most), and 12 vacancies' formation energies by 0.07 eV on average (2.3% of their size, and 0.29 eV at most). VASP in our DFT code's place moved 7 barriers by 0.01 eV on average (0.3% of their size, and 0.02 eV at most), and 4 vacancies' formation energies by 0.01 eV on average (0.3% of their size, and 0.02 eV at most). The search can miss a lower path or form. Of 53 routes that a test searched again, twice as hard and with other potentials, 4 ended with a saddle or a resting form over 0.1 eV lower, and 2 with one that much higher, by up to 23% of the barrier. Binding energies are less sure in proportion. The denser mesh moved 7 of them by 0.03 eV on average (9% of their size, and 0.06 eV at most), and the larger cells moved 10 by 0.04 eV (10%, and 0.14 eV at most).", "doubts": ["Some of these results are doubtful; see the notes after them."], "host": {"name": "Os", "structure": "hexagonal close-packed", "space_group": "P6_3/mmc (194)", "r²SCAN lattice constants, Å": [2.738, 2.738, 4.318], "r²SCAN bulk modulus, GPa": 427, "supercell": "96 sites, at least 10.95 Å from their images"}, "values": {"migration barrier, eV": {"r²SCAN": 4.19, "PBEsol": 4.12, "RPBE": 3.79, "optB86b-vdW": 3.88}, "vacancy's formation energy, eV": {"r²SCAN": 3.27, "PBEsol": 3.48, "RPBE": 3.08, "optB86b-vdW": 3.31}, "activation energy with equilibrium vacancies, eV": {"r²SCAN": 4.63, "PBEsol": 4.99, "RPBE": 4.37, "optB86b-vdW": 4.73}, "binding energy of the lowest pair, eV": {"r²SCAN": 2.82, "PBEsol": 2.62, "RPBE": 2.5, "optB86b-vdW": 2.46}, "activation energy at a fixed concentration of vacancies, eV": {"r²SCAN": 1.36, "PBEsol": 1.51, "RPBE": 1.29, "optB86b-vdW": 1.42}, "r²SCAN binding energy of a pair 4.74 Å apart, partly with the quicker settings, eV": 0.21, "directions": "That barrier is for travel within the (0 0 1) plane or any equivalent. A vacancy that goes further than 4.9 Å from the guest wasn't tried, and might open more directions at that barrier.", "migration barrier in all three dimensions (an upper bound), eV": {"r²SCAN": 4.29, "PBEsol": 4.24, "RPBE": 3.92, "optB86b-vdW": 3.99}, "agreement": "r²SCAN, PBEsol, RPBE and optB86b-vdW put the migration barrier from 3.79 to 4.19 eV, a spread of 10% of r²SCAN's value."}, "rates": {"about": "Each is log₁₀ of a rate in s⁻¹, as ν exp(−E/kT) with that functional's energy. ν is 3.6 THz, the frequency in a sine-shaped well of the limiting hop's r²SCAN height, length and mass. That leaves out the entropy and the number of equivalent hops, which can add two or more decades, and an error of 0.1 eV is 0.75 decades at 400 °C.", "one pair's passages over the highest saddle": {"100 °C": {"r²SCAN": -44.0, "PBEsol": -43.1, "RPBE": -38.7, "optB86b-vdW": -39.8}, "400 °C": {"r²SCAN": -18.8, "PBEsol": -18.3, "RPBE": -15.9, "optB86b-vdW": -16.5}, "800 °C": {"r²SCAN": -7.1, "PBEsol": -6.8, "RPBE": -5.3, "optB86b-vdW": -5.7}}, "one guest atom's, with equilibrium vacancies": {"100 °C": {"r²SCAN": -50.0, "PBEsol": -54.8, "RPBE": -46.5, "optB86b-vdW": -51.3}, "400 °C": {"r²SCAN": -22.1, "PBEsol": -24.8, "RPBE": -20.2, "optB86b-vdW": -22.8}, "800 °C": {"r²SCAN": -9.2, "PBEsol": -10.9, "RPBE": -8.0, "optB86b-vdW": -9.6}}}, "the lowest form, in r²SCAN": {"form": "The guest lies off the sites, 1.34 Å from the nearest. Empty sites: Os (1.3 Å from the guest), Os (1.3 Å from the guest).", "guest's nearest atoms' distances, Å": {"Os": [2.54, 2.54, 2.54, 2.54, 3.1, 3.1, 3.1, 3.1]}, "guest's Bader charge, e": 1.05, "guest's Bader volume, Å³": 16.8, "guest's moment, μB": 0.0, "relaxation volume, Å³": 6.0, "atoms around the guest (x y z from it, Å)": "Os -2.21 -0.44 1.17; Os 2.21 0.44 -1.17; Os -0.73 2.13 1.17; Os 0.73 -2.13 -1.17; Os 0.72 2.81 -1.09; Os 2.07 2.02 1.09; Os -2.07 -2.03 -1.09; Os -0.72 -2.81 1.09; Os 0.70 -0.40 -3.26; Os -0.70 0.40 3.26"}, "the highest saddle, in r²SCAN": {"on a hop in which": "an atom of Os moves 2.59 Å", "that atom's nearest atoms' distances, Å": {"Os": [2.42, 2.46, 2.46, 2.59, 2.9, 2.9, 2.9, 2.9], "La": [3.12]}, "guest's nearest atoms' distances, Å": {"Os": [2.66, 2.66, 2.71, 2.77, 2.77, 2.79, 2.97, 2.97, 2.98, 3.07, 3.12, 3.16]}, "guest's Bader charge, e": 1.07, "guest's Bader volume, Å³": 15.6, "guest's moment, μB": 0.0, "relaxation volume, Å³": 10.0, "atoms around the guest (x y z from it, Å)": "Os 0.28 1.38 -2.25; Os 0.28 1.38 2.25; Os -2.68 -0.39 0.00; Os -1.18 -1.15 2.23; Os -1.18 -1.15 -2.23; Os 1.87 2.07 0.00; Os 1.63 -1.12 2.22; Os 1.63 -1.12 -2.22; Os -1.15 -2.75 0.00; Os 3.05 -0.35 0.00; Os -0.32 3.11 0.00; Os 1.63 -2.71 0.00"}, "path": {"about": "Energies here are r²SCAN's with the quicker settings, over form A, which is the lowest with the final ones. These hops can be repeated without end, and each round advances the guest by 2.37 Å along [2 1 0] on average.", "forms": {"A": {"energy, eV": 0.0, "form": "The guest lies off the sites, 1.34 Å from the nearest. Empty sites: Os (1.3 Å from the guest), Os (1.3 Å from the guest)."}, "B": {"energy, eV": 0.82, "form": "The guest lies off the sites, 0.93 Å from the nearest. Empty sites: Os (0.9 Å from the guest), Os (1.8 Å from the guest)."}, "C": {"energy, eV": 2.67, "form": "The guest is on a site of Os, 0.05 Å from its centre. Empty site: Os (4.7 Å from the guest)."}, "D": {"energy, eV": 2.62, "form": "The guest is on a site of Os, 0.05 Å from its centre. Empty site: Os (4.7 Å from the guest)."}}, "hops": [{"from": "B", "to": "C", "in which": "an atom of Os moves 2.59 Å", "top, eV": 4.29}, {"from": "C", "to": "B", "in which": "an atom of Os moves 2.59 Å", "top, eV": 4.29}, {"from": "B", "to": "D", "in which": "an atom of Os moves 2.6 Å", "top, eV": 4.08}, {"from": "D", "to": "B", "in which": "an atom of Os moves 2.6 Å", "top, eV": 4.08}, {"from": "B", "to": "B", "in which": "the guest moves 0.87 Å", "top, eV": 0.84}]}, "notes_on_the_results": {"doubts": ["In r²SCAN the guest and a vacancy on the Os sites still attract by 0.21 eV when 4.74 Å apart. If that comes from the cell's size, that site's solution, binding and activation energies are off by up to as much."]}, "run_times": ["r²SCAN relaxation of the perfect supercell, in our DFT code (96 atoms): 90 s on 16 vCPUs (AMD EPYC).", "r²SCAN single points at the full cutoff, on the fine mesh with a search for lower electronic states, and on the coarse mesh, in our DFT code, 2 runs (95 to 96 atoms): 1,422 to 1,762 s each on 16 vCPUs (AMD EPYC).", "single points in PBEsol, RPBE, optB86b-vdW, in our DFT code, 2 runs (95 to 96 atoms): 238 to 382 s each on 8 vCPUs (AMD EPYC).", "relaxations of a reference crystal or molecule in each functional, in our DFT code, 4 runs (2 to 4 atoms): 12 to 107 s each on 8 vCPUs (AMD EPYC, Intel Xeon).", "a search for forms and paths with the learned potential PET-OMat-S 1.0, which only proposes structures (95 atoms): 486 s on 8 vCPUs (AMD EPYC).", "a stretch of the search for the lowest path, which is many r²SCAN relaxations and elastic bands, in our DFT code (95 atoms): 144 s on one H100.", "r²SCAN single points at the full cutoff, on the fine mesh with a search for lower electronic states, and on the coarse mesh, in our DFT code, 5 runs (95 to 96 atoms): 41 to 46 s each on one H100.", "single points in PBEsol, RPBE, optB86b-vdW, in our DFT code, 2 runs (95 to 96 atoms): 16 to 43 s each on one H100.", "a search for single sites' forms with the learned potential PET-OMat-S 1.0, which only proposes structures, 2 runs (95 to 96 atoms): 36 to 122 s each on 4 vCPUs (AMD EPYC, Intel Xeon).", "r²SCAN relaxations of one site, in our DFT code, 2 runs (95 to 96 atoms): 135 to 155 s each on 8 vCPUs (AMD EPYC, AMD EPYC 9755)."]}